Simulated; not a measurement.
{"material": "amorphous SiO₂/largely crystalline HfO₂ with an oxide layer of 75% B and 25% Ti", "family": "dipole layers between amorphous silica and largely crystalline hafnia", "design": {"dopant": "B", "codopant": "Ti", "share": 25}, "added_cations_1e14_per_cm2": {"B": 5.44, "Ti": 1.81}, "method": "Learned potentials made this structure. NEP89 quenched the two films, and PET-MAD relaxed them, and then, with every mass set to 25 u, melted the middle of the stack at 5000 K, held it at 3200 K for 4.5 ps, cooled it to 1400 K in 9 ps and then to 100 K, and relaxed it. r²SCAN at 500 eV (PAW, Γ point, dipole correction) then relaxed it for up to 12 steps, towards 0.12 eV/Å. Atoms tagged 0 stayed where the potentials put them, and those tagged 2 moved as one body. The undoped stacks' and crystalline oxides' values were calculated beforehand in the DFT code, with the same PAW files. A threshold shift is the vacuum step of a blank, which is the same stack with a layer of HfO₂, less this stack's.", "check_against_measurements": "This method missed its check: for six elements, differences between mean shifts were 0.32 V off, where 0.25 was allowed and predicting no change gives 0.44. That supports a large change's direction, and not its size. The other quantities are unchecked. No measured shift was compared for B. Measured with Ti alone, in other stacks: about +0.25 V for 1 nm of its oxide (Maeng et al., Applied Physics Letters 96, 082905, 2010).", "limits": "There is no silicon channel, gate metal or fixed charge, and the layer was put at the interface by hand. The potentials have no explicit long-range electrostatics. PET-MAD's energies favour large dipoles more than r²SCAN's do, so it probably exaggerates differences between layers. The slab's free faces can set its gap. The melt's height is fixed by an assumed volume for each oxide, which the added thickness mostly repeats.", "note": "This is one small glass. Its step scatters from glass to glass by 0.6 to 1.2 V, depending on the layer, so only the mean of many is a prediction. A state's shares are as the DFT code divides it among the atoms, and another division would give other shares.", "zero_of_the_shifts": "The blank only adds HfO₂ to HfO₂, which should shift nothing, yet its vacuum step lies 0.26 ± 0.05 V from that of the stack with no layer, for an unknown cause. So the zero of these shifts is unsure by about that much, and those from the blank were mostly more negative than the measured ones. This layer's mean shift is negative from the blank and positive from the stack with no layer, so the calculation doesn't show which way it moves a threshold.", "threshold_shift_of_all_cells_V": {"mean": -0.088, "standard_error": 0.072, "cells": 128, "mean_from_the_stack_with_no_layer": 0.177}, "r2SCAN": {"vacuum_step_hafnia_less_silica_eV": -1.382, "slab_gap_eV": 3.583, "highest_filled_state_shares": {"O": 0.96, "Si": 0.0, "Hf": 0.04, "B": 0.0, "Ti": 0.0}, "lowest_empty_state_shares": {"O": 0.2, "Si": 0.0, "Hf": 0.04, "B": 0.01, "Ti": 0.75}, "threshold_shift_V": -0.459, "largest_force_left_eV_per_angstrom": 0.088, "dopants": {"B": {"effective_coordination_number": 2.94, "oxygen_bond_angstrom": 1.371, "share_of_its_oxygens_on_Si": 0.18, "share_of_its_oxygens_on_Hf": 0.76}, "Ti": {"effective_coordination_number": 3.94, "oxygen_bond_angstrom": 1.84, "share_of_its_oxygens_on_Si": 0.29, "share_of_its_oxygens_on_Hf": 0.43}}, "Si_O_Si_bridges": 45, "oxygens_on_one_Si": 6, "O_O_bonds": 0}, "structure_from_the_learned_potentials": {"cell_angstrom": [10.5, 10.5, 29.0], "elements": "O Si O Si O O Si Si O Si O Si O O O O Si O O O O Si Si O O O Si O O O O O Si O O O O Si O O O O Si O O Si Si Si O O O Si O O Si O O O O O O Si Si O O O O O Si Si Si Si O Hf O O Hf O O O Hf Hf O O O Hf O Hf O Hf O O Hf O O O O Hf O O O O O Hf Hf O O Hf Hf O O Hf Hf O Hf O O Hf O O O O O O O O Hf O Hf O Hf O O O O O O Hf O O O Hf Hf Hf O O O O B O Ti B O O O B O B O O O Ti B B O", "tags": "001110000111110001010111100110010101011101101011111100110110000000000011112222222112121111212222121111112121222222222121111222211122121211112111111111111111111111111", "positions_angstrom": [[10.264, 2.8, 5.577], [2.263, 7.018, 7.121], [4.853, 5.802, 12.354], [7.581, 0.363, 12.288], [3.789, 7.838, 10.819], [3.798, 2.827, 8.366], [10.419, 5.594, 7.616], [8.931, 3.667, 6.085], [3.517, 6.931, 6.118], [6.212, 6.399, 11.674], [5.594, 1.869, 9.908], [4.198, 2.684, 9.923], [9.33, 4.221, 11.949], [4.724, 10.145, 10.933], [2.628, 7.058, 8.701], [5.298, 7.05, 7.942], [6.586, 6.3, 8.534], [8.996, 10.162, 12.648], [7.691, 7.498, 8.599], [9.148, 6.616, 10.782], [1.378, 5.684, 6.938], [10.497, 0.278, 12.569], [4.64, 8.782, 11.775], [9.241, 2.427, 10.086], [0.656, 0.071, 11.11], [4.754, 1.205, 6.425], [3.985, 2.627, 6.762], [7.216, 10.464, 10.745], [2.41, 1.53, 13.705], [5.816, 10.239, 8.395], [1.142, 0.468, 6.207], [3.874, 8.983, 13.21], [9.658, 3.0, 8.647], [4.861, 1.946, 13.097], [2.437, 2.69, 6.213], [3.085, 3.887, 12.786], [10.167, 6.987, 8.393], [9.046, 5.781, 12.16], [4.362, 4.185, 10.464], [6.496, 10.441, 13.427], [7.506, 3.908, 5.299], [1.186, 8.097, 10.607], [5.855, 0.277, 9.944], [3.308, 9.922, 7.517], [10.354, 1.906, 12.578], [5.055, 7.336, 6.355], [0.479, 9.434, 10.016], [9.069, 7.526, 9.447], [6.384, 5.931, 10.117], [7.807, 1.99, 12.25], [9.422, 9.045, 9.807], [3.632, 4.944, 11.701], [1.452, 8.335, 6.613], [1.031, 9.946, 8.613], [2.45, 7.171, 10.284], [3.179, 1.983, 11.01], [5.306, 8.948, 6.131], [2.376, 5.761, 11.071], [7.478, 5.94, 12.581], [5.923, 6.235, 5.489], [10.247, 4.506, 8.799], [1.723, 9.815, 7.192], [6.281, 4.722, 6.06], [6.855, 5.044, 7.55], [4.933, 3.802, 6.132], [8.547, 2.899, 7.468], [9.44, 5.187, 6.395], [0.447, 2.175, 8.062], [0.943, 2.064, 6.492], [4.836, 10.209, 7.089], [3.332, 2.277, 12.63], [9.185, 2.653, 11.711], [5.788, 4.352, 15.072], [9.315, 7.205, 16.275], [0.602, 6.398, 23.637], [0.596, 8.84, 23.699], [9.351, 2.452, 23.276], [2.347, 6.447, 21.679], [4.097, 6.397, 23.636], [2.348, 1.2, 21.695], [2.347, 7.693, 23.268], [2.497, 1.477, 15.707], [7.378, 4.975, 19.877], [9.348, 9.172, 21.886], [9.585, 2.94, 16.818], [5.85, 2.452, 23.276], [3.803, 10.289, 19.779], [7.409, 9.361, 18.653], [8.94, 3.294, 19.332], [2.225, 6.62, 19.428], [5.845, 6.451, 21.678], [1.774, 5.56, 17.771], [0.601, 5.035, 22.161], [2.348, 3.918, 21.879], [7.599, 8.84, 23.701], [0.599, 3.597, 23.695], [7.628, 7.686, 19.904], [9.348, 7.696, 23.269], [7.871, 0.046, 20.131], [0.459, 1.166, 15.727], [7.602, 7.017, 15.41], [5.572, 8.403, 18.629], [0.818, 2.467, 19.221], [9.514, 6.919, 19.581], [4.098, 10.287, 22.177], [3.02, 7.874, 17.769], [9.351, 6.448, 21.682], [0.248, 4.153, 18.112], [7.6, 10.288, 22.179], [5.85, 3.923, 21.882], [7.6, 1.155, 23.654], [2.349, 2.45, 23.277], [0.598, 10.287, 22.178], [9.352, 3.918, 21.877], [7.602, 5.034, 22.158], [0.602, 1.153, 23.653], [4.097, 8.838, 23.697], [9.459, 1.333, 19.599], [4.1, 1.152, 23.652], [6.035, 0.249, 17.753], [4.079, 5.788, 19.928], [2.264, 8.634, 15.039], [2.6, 0.592, 17.651], [5.85, 9.176, 21.889], [7.602, 3.597, 23.692], [5.849, 1.204, 21.695], [5.848, 7.694, 23.268], [0.514, 0.018, 20.007], [5.834, 6.218, 15.689], [6.073, 8.013, 11.885], [4.098, 5.034, 22.16], [2.348, 9.173, 21.886], [4.214, 0.068, 15.658], [9.35, 1.199, 21.696], [0.553, 5.277, 19.976], [7.597, 6.4, 23.632], [8.971, 8.34, 17.885], [2.143, 0.979, 19.57], [8.602, 0.637, 17.866], [10.431, 8.589, 15.36], [4.098, 3.595, 23.693], [2.445, 6.524, 16.06], [4.139, 9.671, 17.847], [5.912, 6.519, 19.456], [1.388, 3.107, 16.586], [6.817, 1.703, 15.524], [10.092, 6.255, 13.307], [0.699, 7.872, 19.632], [4.55, 3.993, 15.525], [4.289, 7.581, 15.17], [7.188, 1.656, 17.255], [3.534, 8.47, 14.412], [9.457, 5.792, 17.874], [6.823, 3.144, 18.329], [0.341, 5.968, 15.577], [7.67, 3.82, 19.16], [0.891, 9.91, 13.593], [0.948, 9.075, 14.643], [3.8, 5.094, 15.964], [4.127, 2.715, 15.639], [6.025, 5.974, 17.572], [5.452, 1.003, 14.528], [0.196, 2.348, 16.301], [0.64, 6.106, 14.191], [1.958, 6.242, 14.02]]}, "structure_after_r2SCAN": {"cell_angstrom": [10.5, 10.5, 29.0], "elements": "O Si O Si O O Si Si O Si O Si O O O O Si O O O O Si Si O O O Si O O O O O Si O O O O Si O O O O Si O O Si Si Si O O O Si O O Si O O O O O O Si Si O O O O O Si Si Si Si O Hf O O Hf O O O Hf Hf O O O Hf O Hf O Hf O O Hf O O O O Hf O O O O O Hf Hf O O Hf Hf O O Hf Hf O Hf O O Hf O O O O O O O O Hf O Hf O Hf O O O O O O Hf O O O Hf Hf Hf O O O O B O Ti B O O O B O B O O O Ti B B O", "tags": "001110000111110001010111100110010101011101101011111100110110000000000011112222222112121111212222121111112121222222222121111222211122121211112111111111111111111111111", "positions_angstrom": [[10.264, 2.8, 5.577], [2.263, 7.018, 7.121], [4.827, 5.913, 12.32], [7.589, 0.47, 12.264], [3.755, 7.971, 10.768], [3.798, 2.827, 8.366], [10.419, 5.594, 7.616], [8.931, 3.667, 6.085], [3.517, 6.931, 6.118], [6.192, 6.486, 11.634], [5.666, 1.975, 9.857], [4.252, 2.761, 9.891], [9.288, 4.328, 11.945], [4.753, 10.276, 10.861], [2.628, 7.058, 8.701], [5.298, 7.05, 7.942], [6.586, 6.3, 8.534], [9.009, 10.29, 12.652], [7.691, 7.498, 8.599], [9.114, 6.684, 10.768], [1.378, 5.684, 6.938], [10.495, 0.429, 12.498], [4.646, 8.913, 11.683], [9.2, 2.48, 10.087], [0.586, 0.191, 11.02], [4.754, 1.205, 6.425], [3.985, 2.627, 6.762], [7.259, 10.566, 10.715], [2.486, 1.596, 13.575], [5.816, 10.239, 8.395], [1.142, 0.468, 6.207], [3.895, 9.215, 13.096], [9.658, 3.0, 8.647], [4.926, 2.129, 12.947], [2.437, 2.69, 6.213], [3.071, 3.976, 12.72], [10.167, 6.987, 8.393], [8.994, 5.881, 12.15], [4.361, 4.273, 10.423], [6.475, 10.54, 13.365], [7.506, 3.908, 5.299], [1.15, 8.165, 10.611], [5.908, 0.377, 9.896], [3.308, 9.922, 7.517], [10.368, 2.048, 12.521], [5.055, 7.336, 6.355], [0.436, 9.49, 10.002], [9.068, 7.559, 9.421], [6.384, 5.941, 10.114], [7.797, 2.095, 12.256], [9.392, 9.087, 9.765], [3.623, 5.039, 11.652], [1.452, 8.335, 6.613], [1.031, 9.946, 8.613], [2.426, 7.261, 10.268], [3.206, 2.054, 10.93], [5.306, 8.948, 6.131], [2.366, 5.856, 11.053], [7.43, 6.04, 12.582], [5.923, 6.235, 5.489], [10.247, 4.506, 8.799], [1.723, 9.815, 7.192], [6.281, 4.722, 6.06], [6.855, 5.044, 7.55], [4.933, 3.802, 6.132], [8.547, 2.899, 7.468], [9.44, 5.187, 6.395], [0.447, 2.175, 8.062], [0.943, 2.064, 6.492], [4.836, 10.209, 7.089], [3.375, 2.384, 12.524], [9.16, 2.765, 11.695], [5.845, 4.515, 14.969], [9.276, 7.506, 16.055], [0.545, 6.834, 23.361], [0.54, 9.276, 23.423], [9.294, 2.888, 23.0], [2.291, 6.883, 21.403], [4.04, 6.833, 23.36], [2.292, 1.636, 21.419], [2.291, 8.129, 22.992], [2.423, 1.775, 15.548], [7.352, 5.391, 19.609], [9.291, 9.608, 21.61], [9.54, 3.38, 16.494], [5.794, 2.888, 23.0], [3.762, 10.712, 19.536], [7.37, 9.755, 18.39], [8.882, 3.684, 19.039], [2.177, 7.003, 19.194], [5.788, 6.887, 21.402], [1.829, 5.834, 17.591], [0.544, 5.47, 21.884], [2.292, 4.354, 21.603], [7.543, 9.276, 23.425], [0.542, 4.032, 23.419], [7.569, 8.106, 19.654], [9.292, 8.132, 22.993], [7.83, 0.457, 19.858], [0.375, 1.546, 15.449], [7.596, 7.302, 15.149], [5.541, 8.782, 18.34], [0.772, 2.868, 18.93], [9.453, 7.313, 19.323], [4.042, 10.722, 21.901], [2.996, 8.181, 17.582], [9.295, 6.884, 21.406], [0.21, 4.54, 17.819], [7.543, 10.724, 21.903], [5.794, 4.358, 21.606], [7.543, 1.59, 23.378], [2.292, 2.885, 23.001], [0.542, 10.722, 21.901], [9.296, 4.354, 21.601], [7.545, 5.47, 21.882], [0.545, 1.588, 23.377], [4.04, 9.274, 23.421], [9.414, 1.736, 19.335], [4.043, 1.588, 23.376], [5.986, 0.664, 17.559], [4.041, 6.171, 19.689], [2.31, 8.842, 14.919], [2.477, 0.868, 17.412], [5.793, 9.612, 21.613], [7.546, 4.033, 23.415], [5.793, 1.64, 21.419], [5.791, 8.13, 22.992], [0.471, 0.438, 19.744], [5.867, 6.438, 15.43], [6.059, 8.105, 11.791], [4.042, 5.47, 21.884], [2.291, 9.608, 21.61], [4.197, 0.269, 15.55], [9.293, 1.634, 21.42], [0.482, 5.682, 19.718], [7.54, 6.835, 23.356], [8.894, 8.705, 17.597], [2.098, 1.394, 19.309], [8.559, 1.04, 17.603], [10.481, 8.837, 15.215], [4.041, 4.031, 23.417], [2.484, 6.759, 15.893], [4.093, 10.017, 17.608], [5.863, 6.92, 19.192], [1.358, 3.469, 16.29], [6.823, 1.945, 15.289], [10.028, 6.407, 13.276], [0.637, 8.256, 19.329], [4.578, 4.201, 15.368], [4.338, 7.814, 15.017], [7.127, 2.044, 17.031], [3.578, 8.708, 14.297], [9.393, 6.153, 17.645], [6.745, 3.575, 18.062], [0.355, 6.213, 15.496], [7.618, 4.232, 18.876], [0.973, 10.087, 13.452], [1.015, 9.275, 14.507], [3.822, 5.324, 15.729], [4.112, 2.932, 15.493], [6.008, 6.34, 17.324], [5.439, 1.179, 14.399], [0.136, 2.751, 15.991], [0.622, 6.304, 14.105], [1.926, 6.463, 13.873]]}, "run_times": ["melt and quench of 2 cells with the learned potential PET-MAD, 64 runs (165 atoms): 2,406 to 5,073 s each on 4 vCPUs (AMD EPYC, Intel Xeon).", "r²SCAN relaxation, 128 runs (165 atoms): 118 to 1,093 s each on 16 vCPUs (AMD EPYC, Intel Xeon).", "HSE06 single point, 4 runs (165 atoms): 463 to 652 s each on 16 vCPUs (AMD EPYC, Intel Xeon)."]}